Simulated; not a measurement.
{"formula": "K2NaVF6", "space_group": "R-3m", "property": "dielectric response", "method": {"name": "r²SCAN+U (U = 1 eV on V) finite displacements for the vibrations and the Born charges, by forces and Berry phases, and HSE06 perturbation theory for the electronic permittivity, at 0 K, in its magnetic order", "program": "dft", "known_error": "In our tests of this method on magnetic insulators in which HSE06 gave a value, most of them with a U, the electronic permittivity was typically 5% from the measured one (12 crystals, whose mean errors reached 10%), and the static one typically 7% (15, many measured at room temperature, whose mean errors reached 21%)."}, "notes": ["Perturbation theory here doesn't take r²SCAN with spin, so the electronic permittivity is HSE06's, on the same structure.", "The indices and the reflectance, at normal incidence, hold well below the gap and above the vibrations, and the polarisability is by Clausius and Mossotti's relation. A single permittivity is a mean over directions, and the single index and the reflectance follow from the mean electronic permittivity. The principal indices are listed lowest first, and the birefringence is their spread.", "Tensors have x along a and y in the plane of a and b, and a Born tensor is that of the atom at its site's listed position, with a row for each direction of the field.", "The listed frequencies are harmonic, at Γ and transverse, with each degenerate set given once, and a negative one is imaginary. Stability away from Γ wasn't calculated.", "The remaining notes are on the crystal's structure and ground state.", "In our tests on five chlorides and bromides, the gap in r²SCAN with a U was up to 1.5 eV too narrow. We have tested no fluoride, whose gap may be several eV too narrow.", "r²SCAN+U can choose the wrong magnetic order, or give one to a crystal that really has none.", "With a U, an order of the d orbitals can distort a crystal far more than it really does."], "caution": "The crystal's structure or ground state is in some doubt; see the notes after the results.", "structure": {"cell": {"a": 5.854, "c": 14.425}, "sites": [["K", "6c", 0, 0, 0.2488], ["Na", "3a", 0, 0, 0], ["V", "3b", 0, 0, 0.5], ["F", "18h", 0.1559, 0.8441, 0.5778]], "relaxed_in": "r²SCAN+U (U = 1 eV on V)", "starting_structure": "a calculated one from the Materials Project"}, "values": {"static_permittivity": null, "electronic_permittivity": 2.04, "ionic_permittivity": null, "refractive_index": 1.43, "principal_refractive_indices": [1.425, 1.429, 1.429], "birefringence": 0.003, "reflectance_below_the_gap": 0.031, "electronic_polarisability_Å3_per_formula_unit": 8.76, "static_permittivity_tensor": null, "electronic_permittivity_tensor": [[2.04, 0, 0], [0, 2.04, 0], [0, 0, 2.03]], "born_charges_e": [{"site": "K", "mean": 1.18, "tensor": [[1.18, 0, 0], [0, 1.18, 0], [0, 0, 1.17]]}, {"site": "Na", "mean": 1.15}, {"site": "V", "mean": 2.99, "tensor": [[2.96, 0, 0], [0, 2.96, 0], [0, 0, 3.04]]}, {"site": "F", "mean": -1.08, "tensor": [[-1.22, 0.25, -0.31], [0.25, -0.94, 0.18], [-0.32, 0.18, -1.09]]}], "infrared_active_frequencies_cm-1": [103, 106, 153, 231, 234, 303, 309, 520, 527], "permittivity_that_each_adds": null, "other_optical_frequencies_cm-1": [-40, -35, 107, 108, 185, 244, 247, 360, 557], "highest_polar_longitudinal_frequency_cm-1": 606}, "ground_state": {"method": "r²SCAN+U", "program": "dft", "energy_above_hull_meV_per_atom": 0, "magnetic_order": "ferromagnetic", "kind_of_order_is_decided_in_this_method": false}, "notes_on_the_results": {"notes": ["The static permittivity is too unsure to count as a result. A vibration at Γ is imaginary, at 40i cm⁻¹, so in r²SCAN+U the crystal would distort, unless zero-point motion or heat holds it. The ions' response holds only at a minimum. Moving the atoms along the vibration at 40i cm⁻¹ would lower the space group to C2/m, or further, depending on how its components are combined. As calculated, the static permittivity would be 7.58 in the plane of a and b and 8.02 along c, with a mean of 7.73.", "The lowest optical vibration's kinetic energy is 100% F, and the highest one's 100% F.", "The structure's symmetry forbids piezoelectricity.", "For comparison, the crystal was relaxed again and calculated wholly in PBEsol, with a U of 2.4 eV on V. Its volume there is 1.0% larger. Its gap on the k-mesh is then 1.77 eV. That gives a mean electronic permittivity of 2.19 and no firm static one, with the lowest vibration at 56i cm⁻¹. That relaxation, and any run in PBEsol with phonons or Berry phases, count in this record's times, but not in its values.", "The remaining notes are on the crystal's structure and ground state.", "The crystal's structure is within 0.1 Å of space group Fm-3m.", "The crystal's relaxation began in space group Fm-3m with 10 atoms in the primitive cell, and didn't keep that symmetry.", "The magnetic order is undecided, since the lowest states are too close to rank with confidence.", "The gap depends on the order: in r²SCAN+U and on the same k-points, another state, with opposed spins and no net moment, has a gap that is 0.08 eV wider."]}, "run_times": {"this_property": ["r²SCAN+U finite-difference Γ-point phonons with their ground state (10 atoms, 5×5×5 k-mesh, spin-polarised): 3.0 min on 16 vCPUs (AMD EPYC).", "r²SCAN+U single point with Berry-phase polarisation, 7 runs (10 atoms, 5×5×5 k-mesh, spin-polarised): 11 to 37 s each on 4 vCPUs (AMD EPYC), summing to 3.4 min.", "r²SCAN+U single point with Berry-phase polarisation, 2 runs (10 atoms, 5×5×5 k-mesh, spin-polarised): 17 to 27 s each on 16 vCPUs (AMD EPYC).", "HSE06 single point (10 atoms, 3×3×3 k-mesh, spin-polarised): 24 s on 16 vCPUs (AMD EPYC).", "HSE06 DFPT permittivity and Born charges with their ground state (10 atoms, 3×3×3 k-mesh, further k-points of its own for the field's response, spin-polarised): 1.7 min on 16 vCPUs (AMD EPYC).", "PBEsol+U single point, 4 runs (10 atoms, spin-polarised): from 5 s to 9 s (both of those: 4×4×4 k-mesh) on 4 vCPUs (AMD EPYC), summing to 26 s.", "PBEsol+U search for the lowest filling of the orbitals, 2 runs (10 atoms, 16 k-points, spin-polarised, light settings): 3 to 13 s each on 4 vCPUs (AMD EPYC).", "PBEsol+U relaxation (10 atoms, 4×4×4 k-mesh, spin-polarised, 7 steps): 12 s on 4 vCPUs (AMD EPYC).", "PBEsol+U relaxation (10 atoms, 320 k-points, spin-polarised, 2 steps): 8 s on 16 vCPUs (AMD EPYC).", "PBEsol+U single point with band energies, 2 runs (10 atoms, 320 k-points, spin-polarised): 17 s (bands at 30 k-points) and 18 s (bands at 60 k-points) on 4 vCPUs (AMD EPYC).", "PBEsol+U DFPT Γ-point phonons, permittivity and Born charges with their ground state (10 atoms, 5×5×5 k-mesh, further k-points of its own for the field's response, spin-polarised): 53 s on 16 vCPUs (AMD EPYC).", "Together these used 2.1 vCPU-hours."]}}